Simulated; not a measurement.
{"formula": "KNbO3", "space_group": "Amm2", "property": "second-order optical susceptibility", "method": {"name": "r²SCAN perturbation theory to third order, for the electrons at low frequency with the ions held", "program": "The DFT code, with our own scripts for the figures over directions", "known_error": "In our tests on 17 crystals with gaps over 1.5 eV in r²SCAN, a main entry was typically 15% from the one measured with infrared light and at worst 3 times it, in NaNO₂, and small entries were far rougher."}, "notes": ["The response has local fields but no excitons, and keeps r²SCAN's own gap, which is about 2.5 eV on its k-mesh, though a mesh can miss the band edges.", "d is half of χ⁽²⁾, in Voigt's notation with x, y and z along a, b and c. Symmetry, and Kleinman's at low frequency, gives the entries that aren't listed, and all change sign in the inverted crystal.", "A powder's d is Kurtz and Perry's root mean square over orientations, which ignores phase matching. The largest d is a size, without its sign.", "The remaining notes are on the crystal's structure and ground state.", "The gap in r²SCAN is typically 20 to 30% too narrow, by our tests."], "caution": "Some of these results are doubtful; see the notes after them.", "values": {"powder_d_pm_per_V": 14.7, "largest_d_with_pump_and_harmonic_polarised_alike_pm_per_V": 20.2, "light_polarised_for_that_d": "at θ = 35° from z and φ = 90° from x", "d_pm_per_V": {"d33": 18.6, "d32": 12.4, "d31": 8.31}, "refractive_indices_for_light_polarised": {"along a": 2.302, "along b": 2.207, "along c": 2.124}, "miller_ratio_pm_per_V": 0.249}, "measured": ["Measured: refractive index 2.33 (perovskite, single crystal, at 514 nm, in the basal plane, 298 K).", "Measured: refractive index 2.17 (single crystal, at 633 nm, along c).", "Measured: refractive index 2.17 (single crystal, along c, n3)."], "structure": {"cell": {"a": 3.966, "b": 5.716, "c": 5.742}, "sites": [["K", "2a", 0, 0, 0], ["Nb", "2b", 0.5, 0, 0.4854], ["O", "2a", 0, 0, 0.5226], ["O", "4e", 0.5, 0.2463, 0.2703]], "relaxed_in": "r²SCAN", "starting_structure": "a measured one from the Crystallography Open Database"}, "ground_state": {"method": "r²SCAN", "program": "dft", "energy_above_hull_meV_per_atom": 0, "magnetic_order": "none"}, "notes_on_the_results": {"notes": ["Miller's ratio is the powder's d over the cube of the mean linear susceptibility. The run bounds its own numerical error at 0.02 pm/V in an entry of d.", "A polar vibration, at 40i cm⁻¹, is too near zero to tell whether the crystal would distort."]}, "run_times": {"this_property": ["r²SCAN DFPT Raman tensors and χ⁽²⁾ with their ground state (5 atoms, 4×4×4 k-mesh, 9×9×9 k-mesh for the density and further k-points of its own for the field's response): 42 s on 16 vCPUs (Intel Xeon)."]}}